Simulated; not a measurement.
{"formula": "C5H16N2O11S2U", "space_group": "P-1", "property": "relaxed structure and formation energy", "method": {"name": "r²SCAN+rVV10", "program": "dft", "known_error": "On molecular and organic crystals with hydrogen in our tests, none with a Hubbard U, it put 14 formation energies 0.1 eV per atom below their measured enthalpies, and made volumes 5% too small, on average. Its competing phases and elements may have used any of our builds. Put on one zero, their energies agreed within 0.13 meV per atom in nine of ten, but about one magnetic run in fifty ended in another state."}, "notes": ["The values with spin–orbit coupling rest on a further run, with no atom moved. All the others leave it out. With Pa to Cm we haven't tested the coupling's effect on the formation energy against measurement, and it can differ much between functionals and between programs.", "The hull is built from a list of measured and predicted phases of these elements, in the same method. Most of those were relaxed by a learned potential and then loosely by DFT, which in a few left the potential's cell as it was.", "In our tests the cohesive energies of Th to Cm missed by up to 1 eV per atom.", "The formation energy leaves out zero-point energy, which matters with so much hydrogen, and in our tests those of compounds rich in N–H bonds lay 0.06 to 0.19 eV per atom below their measured enthalpies.", "An organic compound can lie far above the hull and still keep, since its bonds change only over high barriers.", "The groups are judged by their atoms' distances, and leave out bonds to metals.", "A label such as N1 counts that element's sites, in the structure's order.", "Our list of phases has no other structure of this formula, so none was compared.", "Uranium has no stable isotope, so this crystal is radioactive.", "The gap in r²SCAN+rVV10 is typically 20 to 30% too narrow, by our tests.", "With spin–orbit coupling a gap in r²SCAN+rVV10 is usually too narrow, so it needn't be nearer the real one than the gap without."], "caution": "Some of these results are doubtful; see the notes after them.", "structure": {"cell": {"a": 7.887, "b": 8.026, "c": 10.936, "alpha": 72.7, "beta": 82.4, "gamma": 78.57}, "sites": [["N", "2i", 0.0595, 0.2639, 0.2487], ["N", "2i", 0.4155, 0.2767, 0.2771], ["H", "2i", 0.0025, 0.6564, 0.6945], ["H", "2i", 0.0136, 0.7457, 0.2045], ["H", "2i", 0.0054, 0.8803, 0.8654], ["H", "2i", 0.019, 0.3252, 0.6442], ["H", "2i", 0.0842, 0.4827, 0.0876], ["H", "2i", 0.0884, 0.0443, 0.4113], ["H", "2i", 0.1468, 0.8778, 0.7226], ["H", "2i", 0.1589, 0.687, 0.8567], ["H", "2i", 0.2239, 0.2808, 0.0803], ["H", "2i", 0.2309, 0.0233, 0.2746], ["H", "2i", 0.2449, 0.2692, 0.441], ["H", "2i", 0.2548, 0.5234, 0.245], ["H", "2i", 0.3871, 0.0674, 0.4446], ["H", "2i", 0.3927, 0.4909, 0.1098], ["H", "2i", 0.486, 0.1961, 0.2233], ["H", "2i", 0.5068, 0.3175, 0.3165], ["U", "2i", 0.3789, 0.2516, 0.7505], ["C", "2i", 0.0727, 0.8006, 0.803], ["C", "2i", 0.1693, 0.3672, 0.1414], ["C", "2i", 0.1721, 0.1122, 0.3329], ["C", "2i", 0.3051, 0.1784, 0.3847], ["C", "2i", 0.3087, 0.4289, 0.1907], ["O", "2i", 0.0608, 0.3217, 0.726], ["O", "2i", 0.0749, 0.6865, 0.4925], ["O", "2i", 0.1381, 0.8258, 0.0765], ["O", "2i", 0.2466, 0.0815, 0.9363], ["O", "2i", 0.3176, 0.4504, 0.5515], ["O", "2i", 0.328, 0.7461, 0.5647], ["O", "2i", 0.3436, 0.6848, 0.3581], ["O", "2i", 0.3538, 0.4319, 0.8193], ["O", "2i", 0.3972, 0.9083, 0.1206], ["O", "2i", 0.3956, 0.0747, 0.6798], ["O", "2i", 0.4033, 0.7853, 0.9417], ["S", "2i", 0.2655, 0.6462, 0.4933], ["S", "2i", 0.2964, 0.8942, 0.0177]], "relaxed_in": "r²SCAN+rVV10", "before_relaxation": {"source": "a measured one from the Crystallography Open Database", "space_group": "P-1", "cell": {"a": 8.003, "b": 8.187, "c": 10.891, "alpha": 72.7, "beta": 81.78, "gamma": 78.79}, "sites": [["N", "2i", 0.0591, 0.2568, 0.2538], ["N", "2i", 0.4122, 0.2749, 0.2823], ["H", "2i", 0.0054, 0.6701, 0.6905], ["H", "2i", 0.0088, 0.7123, 0.1877], ["H", "2i", 0.0102, 0.8793, 0.8578], ["H", "2i", 0.0246, 0.3399, 0.6446], ["H", "2i", 0.0953, 0.4646, 0.0926], ["H", "2i", 0.1018, 0.038, 0.4058], ["H", "2i", 0.1429, 0.8745, 0.7298], ["H", "2i", 0.1452, 0.7031, 0.8539], ["H", "2i", 0.2289, 0.2878, 0.0882], ["H", "2i", 0.2346, 0.0333, 0.2778], ["H", "2i", 0.2402, 0.2499, 0.4429], ["H", "2i", 0.2477, 0.5095, 0.2459], ["H", "2i", 0.3756, 0.0726, 0.4433], ["H", "2i", 0.3803, 0.4875, 0.1211], ["H", "2i", 0.4757, 0.197, 0.2298], ["H", "2i", 0.4955, 0.319, 0.32], ["U", "2i", 0.3816, 0.2504, 0.7518], ["C", "2i", 0.0697, 0.8055, 0.8009], ["C", "2i", 0.1699, 0.3628, 0.145], ["C", "2i", 0.1731, 0.1093, 0.3331], ["C", "2i", 0.3022, 0.1738, 0.3877], ["C", "2i", 0.3045, 0.4266, 0.1957], ["O", "2i", 0.0698, 0.3046, 0.7312], ["O", "2i", 0.0823, 0.6822, 0.4922], ["O", "2i", 0.1446, 0.822, 0.0744], ["O", "2i", 0.2515, 0.0775, 0.9377], ["O", "2i", 0.3142, 0.4472, 0.5533], ["O", "2i", 0.3315, 0.7338, 0.5674], ["O", "2i", 0.35, 0.6756, 0.3601], ["O", "2i", 0.3524, 0.4238, 0.8239], ["O", "2i", 0.3965, 0.9032, 0.1215], ["O", "2i", 0.4049, 0.08, 0.6778], ["O", "2i", 0.4067, 0.7893, 0.9386], ["S", "2i", 0.2687, 0.6384, 0.4946], ["S", "2i", 0.2996, 0.8931, 0.0171]]}}, "values": {"formation_energy_eV_per_atom": -0.971, "energy_above_hull_meV_per_atom": 111, "cohesive_energy_eV_per_atom": 4.46, "band_gap_eV": 2.44, "gap_is_direct": true, "least_direct_gap_eV": 2.44, "density_g_per_cm3": 2.99, "volume_Å3_per_atom": 8.73, "magnetic_order": "none", "formation_energy_with_spin_orbit_eV_per_atom": -0.974, "band_gap_with_spin_orbit_eV": 2.23, "least_direct_gap_with_spin_orbit_eV": 2.25, "covalent_groups_of_non_metals_per_formula_unit": {"C5H14N2": 1, "H2O": 1, "SO4": 2}, "dimensions_of_bonding": 1, "is_polar": false, "nearest_neighbours_Å": {"H–O": 0.98, "N–H": 1.03, "H–C": 1.08, "O–S": 1.46, "U–O": 1.78}, "neighbours": {"N1": "1 H at 1.03 Å and 3 C (1 at 1.49 and 2 at 1.50 Å)", "N2": "2 H at 1.03 and 1.04 Å (105° apart) and 2 C at 1.49 Å (C–N–C 111°)", "H1": "1 N at 1.03 Å, facing 1 O at 2.16 Å (N–H···O 137°)", "H2": "1 O at 0.99 Å, facing 1 O at 1.64 Å (O–H···O 169°)", "H3, H5, H6, H7, H8, H9, H10, H11, H12, H13 and H14": "1 C at 1.08 to 1.09 Å", "H4": "1 O at 0.98 Å, facing 1 O at 1.79 Å (O–H···O 173°)", "H15 and H16": "1 N at 1.03 to 1.04 Å, facing 1 O at 1.85 to 1.88 Å (N–H···O 139 to 147°)", "U": "7 O (2 at 1.78 to 1.79 and 5 at 2.33 to 2.49 Å, the nearest two 178° apart) [distorted UO₇ pentagonal bipyramid]", "C1": "3 H at 1.09 Å and 1 N at 1.49 Å", "C2, C3, C4 and C5": "2 H at 1.08 to 1.09 Å (109 to 110° apart), 1 N at 1.49 to 1.50 Å and 1 C at 1.50 to 1.51 Å (N–C–C 110 to 112°)", "O1": "2 H at 0.98 and 0.99 Å (107° apart) and 1 U at 2.49 Å", "O2, O3, O6 and O11": "1 S at 1.46 to 1.47 Å", "O4, O5, O7 and O9": "1 S at 1.49 to 1.51 Å and 1 U at 2.33 to 2.42 Å", "O8 and O10": "1 U at 1.78 to 1.79 Å", "S1 and S2": "4 O at 1.46 to 1.51 Å"}, "lowest_mixture_of_other_formulas": [{"formula": "H2O", "space_group": "R-3", "share_of_atoms": 0.284, "formation_energy_eV_per_atom": -1.067, "structure_is_from": "the Materials Project"}, {"formula": "NH4HCO3", "space_group": "Pccn", "share_of_atoms": 0.27, "formation_energy_eV_per_atom": -0.965, "structure_is_from": "the Materials Project"}, {"formula": "(NH4)2SO4", "space_group": "Pna2_1", "share_of_atoms": 0.203, "formation_energy_eV_per_atom": -0.92, "structure_is_from": "the Materials Project"}, {"formula": "C", "share_of_atoms": 0.108}, {"formula": "U2O5", "space_group": "C2/c", "share_of_atoms": 0.095, "formation_energy_eV_per_atom": -3.517, "structure_is_by_analogy": true}, {"formula": "S", "share_of_atoms": 0.041}], "energy_above_that_mixture_meV_per_atom": 111}, "measured": ["Measured at 150 K: a = 8.003 Å, b = 8.187 Å, c = 10.891 Å, α = 72.70°, β = 81.78° and γ = 78.79° (Stuart et al., Acta Crystallographica E, 2003; COD 2202739). The relaxed volume is 3.0% smaller. In the measured cell, the relaxed fractional coordinates put every atom but H within 0.15 Å of its measured place, and every H within 0.39 Å. A measured place of H is often rough, above all where it was found with X-rays, which hardly see H and put it too near the atom that it is bonded to.", "Measured: volume 8.99 Å³/atom (150 K, diffraction)."], "notes_on_the_results": {"notes": ["DFT reaches this structure both by itself and after a learned potential has taken the relaxation's first steps. No distortion of lower symmetry was looked for, except any that an order of spins or orbitals brings, so the crystal may be unstable against one.", "Through its 7 O, U shares corners with 4 S. Through its 4 O, each S shares corners with 2 U. That count leaves out N and C.", "The strongest bonds, judged by their lengths, form chains and separate C₅H₁₄N₂ groups, and the shortest contact between those is H–O at 1.64 Å. That joins two of one kind of part, and not parts of different kinds. Between atoms other than H it is O–O at 2.62 Å.", "The formation energy is relative to N₂ molecules, H₂ molecules, α-U, graphite, O₂ molecules and orthorhombic S₈.", "The relaxed crystal is itself among the listed phases, and the Materials Project or the COD lists a sample in its space group.", "No moments survive from a start with parallel spins.", "The band gap is direct, at the zone-boundary point k = (0, 0.5, 0). The conduction bands are as low at Γ, to within 0.01 eV. Here k is in the reciprocal axes of the conventional cell.", "Its band edges weren't searched for again with spin–orbit coupling, so its gap with that may be too wide."]}, "run_times": {"relaxation_and_ground_state": ["The learned potential PET-OMat, first guess at the structure, which DFT may not use (74 atoms): 57 s on 4 vCPUs (AMD EPYC).", "r²SCAN+rVV10 single point, 3 runs (74 atoms): from 13 s (12 k-points) to 26 s (18 k-points, spin-polarised) on 16 vCPUs (AMD EPYC), summing to 61 s.", "r²SCAN+rVV10 relaxation, unconverged (74 atoms, 18 k-points, 30 steps): 12 min on 16 vCPUs (AMD EPYC).", "r²SCAN+rVV10 relaxation, 3 runs (74 atoms): from 65 s (18 k-points, 2 steps) to 4.3 min (12 k-points, 11 steps) on 16 vCPUs (AMD EPYC), summing to 7.8 min.", "r²SCAN+rVV10 single point with band energies, 3 runs (74 atoms, 18 k-points): from 17 s (bands at 15 k-points) to 48 s (bands at 95 k-points) on 16 vCPUs (AMD EPYC), summing to 90 s.", "r²SCAN+rVV10+SOC single point with band energies (74 atoms, 12 k-points, bands at 14 k-points): 40 s on 16 vCPUs (AMD EPYC).", "Together these used 6.2 vCPU-hours."]}}